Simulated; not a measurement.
{"material": "amorphous P₀.₈Y₀.₂O₂.₃ on 3C-SiC", "family": "amorphous insulators on silicon, germanium and other cubic channels", "design": {"channel": "3C-SiC", "host": "P", "guest": "Y", "share": 0.2, "nitrogen": 0}, "what": "one cell of amorphous P₀.₈Y₀.₂O₂.₃", "formula": "Y7O78P27", "method": "Quenched from the melt with the learned potential PET-MAD, which also gave the vibrations, and relaxed with its cell in r²SCAN (our DFT code). The gap with vibrations is from one snapshot, so its difference from the gap at rest is noisy. A gap is at Γ. It passes over one filled level for every 20 anions, and up to as many empty ones that are spread over fewer than ten atoms. The optical permittivity is from r²SCAN in VASP.", "check_against_measurements": {"summary": "This method failed its check, against internal photoemission from one group on 12 channels and photoemission from seven groups on silicon. Between channels, a change in the insulator's conduction edge over the channel's valence edge was 0.68 eV off (root mean square), where 0.5 was allowed and predicting no change gives 0.70. A change of insulator was 0.69 eV off for electrons, against 0.64, and 0.87 for holes, against 0.92. Without silica, both were about twice as far off as predicting no change. Against internal photoemission, the conduction edges of insulators other than silica lay 0.5 eV too low on silicon, on average, and 0.5 eV too high on germanium. Barriers for holes were 0.7 eV too high on average, and Al₂O₃'s and HfO₂'s on silicon 0.9 to 2.3 eV too high. Nine of the alloy channels weren't compared, SiGe among them. The channel's gap, which the barrier for electrons subtracts, is unchecked, as are the density, the permittivity and the bonds.", "properties": {}}, "caveats": ["By our own rule, a cell is partly crystallised if its cations' strongest Bragg peak is over half a perfect crystal's. Glassy ones have 0.15 to 0.4 of it, and some lie between.", "The hybrid's gaps of these glasses can miss those of real films by about 2 eV either way. Silica's is 9.9 eV against a measured 8.9 (Afanas'ev and Stesmans, 2000)."], "quench_ps": 14.1, "partly_crystallised": false, "density_g_cm3": 2.301, "optical_permittivity_zz": 2.112, "gap_ev": {"r2scan": 5.797, "hse06": 6.871, "dielectric_dependent_pbe0": 9.936, "dielectric_dependent_pbe0_with_vibrations": 9.259}, "cations": {"P": {"anions_around": 4.0, "median_bond_angstrom": 1.554}, "Y": {"anions_around": 6.429, "median_bond_angstrom": 2.269}}, "largest_force_left_ev_angstrom": 0.046, "structure_from_learned_potential": {"lattice_angstrom": [[12.513, 0.0, 0.0], [0.0, 12.513, 0.0], [0.0, 0.0, 12.513]], "sites_fractional": [["O", 0.0699, 0.178, 0.206], ["O", 0.5962, 0.1905, 0.3548], ["O", 0.4802, 0.1702, 0.1983], ["O", 0.3328, 0.4591, 0.7698], ["P", 0.2905, 0.5769, 0.724], ["P", 0.8262, 0.0779, 0.3355], ["P", 0.5004, 0.891, 0.3108], ["P", 0.3399, 0.6657, 0.151], ["O", 0.465, 0.65, 0.138], ["O", 0.4217, 0.8243, 0.3655], ["O", 0.8095, 0.8285, 0.3686], ["P", 0.3687, 0.2425, 0.483], ["O", 0.2558, 0.2842, 0.4519], ["O", 0.0328, 0.6856, 0.701], ["O", 0.1039, 0.2216, 0.6382], ["O", 0.055, 0.8155, 0.8544], ["P", 0.6424, 0.5557, 0.5373], ["O", 0.2253, 0.9106, 0.9565], ["O", 0.9828, 0.0611, 0.5888], ["P", 0.6586, 0.191, 0.4682], ["O", 0.9816, 0.497, 0.728], ["P", 0.0289, 0.6888, 0.1845], ["O", 0.2261, 0.0816, 0.7052], ["P", 0.7561, 0.7765, 0.8305], ["O", 0.3294, 0.796, 0.1515], ["O", 0.7551, 0.8922, 0.8387], ["P", 0.5345, 0.5613, 0.2054], ["O", 0.6481, 0.5915, 0.1761], ["O", 0.3023, 0.6274, 0.2564], ["O", 0.503, 0.4535, 0.158], ["O", 0.206, 0.6973, 0.4507], ["O", 0.8777, 0.5421, 0.0483], ["O", 0.8686, 0.4091, 0.4795], ["P", 0.2662, 0.0552, 0.5863], ["O", 0.1297, 0.3776, 0.3286], ["O", 0.843, 0.7145, 0.5779], ["O", 0.2864, 0.6312, 0.0502], ["O", 0.9146, 0.015, 0.3828], ["O", 0.0848, 0.708, 0.2932], ["P", 0.2593, 0.0167, 0.9993], ["Y", 0.9055, 0.5512, 0.5778], ["Y", 0.3885, 0.3252, 0.1271], ["O", 0.9456, 0.3845, 0.1605], ["O", 0.0216, 0.2133, 0.4579], ["O", 0.5989, 0.1459, 0.5558], ["O", 0.0389, 0.8084, 0.4594], ["O", 0.1829, 0.3891, 0.8873], ["O", 0.9121, 0.7137, 0.1855], ["Y", 0.1875, 0.738, 0.9452], ["O", 0.269, 0.4815, 0.4346], ["Y", 0.9725, 0.2945, 0.3064], ["P", 0.0568, 0.1423, 0.5456], ["O", 0.3411, 0.9851, 0.1], ["O", 0.313, 0.9509, 0.5729], ["O", 0.3082, 0.1008, 0.935], ["O", 0.1554, 0.0619, 0.0653], ["O", 0.0219, 0.6082, 0.4599], ["Y", 0.7658, 0.6795, 0.0883], ["P", 0.7307, 0.7573, 0.6006], ["O", 0.3457, 0.6008, 0.6234], ["O", 0.4997, 0.0156, 0.3396], ["P", 0.4069, 0.8782, 0.0949], ["O", 0.1004, 0.1762, 0.8378], ["P", 0.4921, 0.1375, 0.3107], ["O", 0.2906, 0.6551, 0.8134], ["O", 0.3297, 0.3658, 0.2839], ["O", 0.0914, 0.7392, 0.0963], ["Y", 0.3678, 0.6221, 0.4342], ["O", 0.1157, 0.2591, 0.0292], ["O", 0.6917, 0.3119, 0.4802], ["O", 0.2364, 0.4125, 0.0809], ["P", 0.2965, 0.3609, 0.8365], ["P", 0.981, 0.7877, 0.7662], ["O", 0.7179, 0.7059, 0.9206], ["O", 0.5056, 0.5781, 0.3208], ["P", 0.1656, 0.1865, 0.7436], ["O", 0.9569, 0.8711, 0.6866], ["O", 0.3948, 0.1686, 0.3804], ["O", 0.0864, 0.5998, 0.8756], ["P", 0.0894, 0.7041, 0.4245], ["P", 0.7643, 0.3989, 0.4175], ["O", 0.6525, 0.6863, 0.5295], ["P", 0.1539, 0.1743, 0.1228], ["P", 0.15, 0.3767, 0.0094], ["P", 0.9673, 0.4838, 0.0999], ["O", 0.3739, 0.3287, 0.919], ["O", 0.1693, 0.5415, 0.6982], ["O", 0.7265, 0.8726, 0.5732], ["O", 0.0392, 0.5596, 0.1711], ["P", 0.2433, 0.3868, 0.366], ["O", 0.1671, 0.0819, 0.5122], ["O", 0.527, 0.536, 0.536], ["P", 0.065, 0.5763, 0.7617], ["O", 0.0479, 0.4461, 0.0062], ["O", 0.4534, 0.8461, 0.994], ["O", 0.8774, 0.7298, 0.8106], ["O", 0.7265, 0.8292, 0.1783], ["P", 0.7338, 0.8712, 0.2891], ["O", 0.2615, 0.2746, 0.7501], ["O", 0.8522, 0.1656, 0.2612], ["O", 0.7633, 0.1274, 0.4386], ["O", 0.6968, 0.5061, 0.4264], ["O", 0.345, 0.1542, 0.5699], ["O", 0.6983, 0.7322, 0.7206], ["O", 0.7398, 0.0004, 0.2819], ["Y", 0.9066, 0.8988, 0.5189], ["O", 0.7856, 0.3659, 0.3065], ["O", 0.2661, 0.2011, 0.1512], ["O", 0.4521, 0.3172, 0.5109], ["O", 0.6158, 0.8575, 0.3411], ["O", 0.7243, 0.5223, 0.6189], ["O", 0.4966, 0.8971, 0.1856]]}, "structure_after_r2scan": {"lattice_angstrom": [[12.613, 0.031, -0.005], [0.031, 12.43, 0.043], [-0.005, 0.043, 12.459]], "sites_fractional": [["O", 0.0684, 0.1647, 0.2031], ["O", 0.5939, 0.2003, 0.349], ["O", 0.4784, 0.1758, 0.192], ["O", 0.3273, 0.4515, 0.7708], ["P", 0.2847, 0.5702, 0.7261], ["P", 0.8203, 0.0821, 0.3334], ["P", 0.5047, 0.8945, 0.3073], ["P", 0.3454, 0.6682, 0.1527], ["O", 0.4694, 0.6516, 0.1428], ["O", 0.4233, 0.8324, 0.3618], ["O", 0.8117, 0.83, 0.3683], ["P", 0.365, 0.2454, 0.4736], ["O", 0.2518, 0.2809, 0.4381], ["O", 0.0319, 0.6843, 0.711], ["O", 0.11, 0.2179, 0.6377], ["O", 0.0593, 0.8176, 0.86], ["P", 0.6431, 0.5698, 0.5492], ["O", 0.2362, 0.9073, 0.9517], ["O", 0.9881, 0.0614, 0.5838], ["P", 0.6522, 0.1945, 0.4649], ["O", 0.9769, 0.4978, 0.7476], ["P", 0.0284, 0.6779, 0.1832], ["O", 0.2317, 0.0726, 0.6982], ["P", 0.7609, 0.7954, 0.8345], ["O", 0.3359, 0.7989, 0.145], ["O", 0.7639, 0.9119, 0.8401], ["P", 0.5345, 0.555, 0.2056], ["O", 0.6485, 0.5845, 0.1786], ["O", 0.3056, 0.6347, 0.2594], ["O", 0.5003, 0.4517, 0.1505], ["O", 0.2018, 0.6902, 0.4527], ["O", 0.8712, 0.5384, 0.0391], ["O", 0.8551, 0.405, 0.5297], ["P", 0.2711, 0.0555, 0.5773], ["O", 0.1267, 0.3752, 0.3129], ["O", 0.8438, 0.7242, 0.584], ["O", 0.2935, 0.6284, 0.0529], ["O", 0.9108, 0.0223, 0.381], ["O", 0.077, 0.682, 0.2969], ["P", 0.2652, 0.0152, 0.9943], ["Y", 0.9016, 0.5576, 0.5983], ["Y", 0.3836, 0.3264, 0.1182], ["O", 0.9333, 0.379, 0.1548], ["O", 0.0263, 0.219, 0.4569], ["O", 0.5898, 0.1455, 0.5487], ["O", 0.0366, 0.8035, 0.4516], ["O", 0.1757, 0.3778, 0.8823], ["O", 0.9129, 0.7066, 0.1807], ["Y", 0.1921, 0.7361, 0.9503], ["O", 0.2574, 0.4792, 0.4276], ["Y", 0.9744, 0.2874, 0.2984], ["P", 0.0617, 0.1437, 0.5424], ["O", 0.3512, 0.9873, 0.0916], ["O", 0.3227, 0.9543, 0.5567], ["O", 0.3067, 0.1028, 0.9283], ["O", 0.162, 0.0536, 0.0639], ["O", 0.0186, 0.6035, 0.4756], ["Y", 0.7637, 0.6763, 0.0895], ["P", 0.7335, 0.7719, 0.6043], ["O", 0.3357, 0.5909, 0.6224], ["O", 0.51, 0.0205, 0.3317], ["P", 0.4161, 0.8791, 0.0891], ["O", 0.1035, 0.1581, 0.8346], ["P", 0.4934, 0.1425, 0.3043], ["O", 0.2891, 0.6501, 0.8142], ["O", 0.3264, 0.3707, 0.2747], ["O", 0.097, 0.7346, 0.1033], ["Y", 0.3647, 0.6124, 0.4356], ["O", 0.1114, 0.2486, 0.0265], ["O", 0.684, 0.3152, 0.4817], ["O", 0.2235, 0.4094, 0.0761], ["P", 0.2915, 0.3525, 0.8375], ["P", 0.986, 0.7932, 0.7706], ["O", 0.721, 0.7256, 0.9255], ["O", 0.5042, 0.5647, 0.3217], ["P", 0.1699, 0.1749, 0.7423], ["O", 0.9694, 0.8742, 0.6853], ["O", 0.3962, 0.1664, 0.3764], ["O", 0.0895, 0.5998, 0.8877], ["P", 0.0858, 0.6947, 0.4279], ["P", 0.7704, 0.4032, 0.4446], ["O", 0.6542, 0.7007, 0.5354], ["P", 0.1538, 0.1661, 0.1213], ["P", 0.1407, 0.368, 0.0046], ["P", 0.9586, 0.4762, 0.0906], ["O", 0.3666, 0.325, 0.9238], ["O", 0.163, 0.5363, 0.7073], ["O", 0.7338, 0.887, 0.5716], ["O", 0.0357, 0.5499, 0.1572], ["P", 0.2378, 0.386, 0.3548], ["O", 0.1698, 0.0817, 0.506], ["O", 0.5288, 0.5501, 0.541], ["P", 0.0632, 0.5753, 0.7748], ["O", 0.0352, 0.4314, 0.9968], ["O", 0.4642, 0.8445, 0.9897], ["O", 0.8791, 0.7431, 0.8148], ["O", 0.7295, 0.8286, 0.1776], ["P", 0.7353, 0.8714, 0.2887], ["O", 0.2643, 0.2633, 0.7523], ["O", 0.8428, 0.1705, 0.2572], ["O", 0.7571, 0.1313, 0.4361], ["O", 0.7052, 0.514, 0.4446], ["O", 0.3425, 0.1608, 0.5655], ["O", 0.7008, 0.7525, 0.7255], ["O", 0.738, 0.0014, 0.28], ["Y", 0.9128, 0.9014, 0.5165], ["O", 0.8126, 0.3787, 0.3366], ["O", 0.2626, 0.1996, 0.1514], ["O", 0.4434, 0.3257, 0.4989], ["O", 0.6179, 0.8564, 0.3393], ["O", 0.7171, 0.5405, 0.6391], ["O", 0.5031, 0.8983, 0.1811]]}, "run_times": ["r²SCAN and HSE06 on the channel's crystal in our DFT code (8 atoms): 9 s on 16 vCPUs (AMD EPYC).", "melt, quench and vibrations of the glass with PET-MAD, 6 runs (112 atoms): 2,803 to 3,543 s each on 4 vCPUs (AMD EPYC).", "r²SCAN relaxation of the glass in our DFT code, 6 runs (112 atoms): 217 to 678 s each on 16 vCPUs (AMD EPYC).", "levels of the glass in our DFT code, once with HSE06 and twice with dielectric-dependent PBE0, 6 runs (112 atoms): 293 to 518 s each on 16 vCPUs (AMD EPYC, Intel Xeon).", "melt and quench of the insulator on the channel with PET-MAD, 10 runs (236 atoms): 594 to 3,563 s each on 16 vCPUs (AMD EPYC, Intel Xeon).", "r²SCAN relaxation of the stack in our DFT code, 10 runs (236 atoms): 132 to 321 s each on 16 vCPUs (AMD EPYC)."]}